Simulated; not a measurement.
{"material": "amorphous SiO₂/largely crystalline HfO₂ with an oxide layer of 75% Ga and 25% Tl", "family": "dipole layers between amorphous silica and largely crystalline hafnia", "design": {"dopant": "Tl", "codopant": "Ga", "share": 75}, "added_cations_1e14_per_cm2": {"Ga": 5.44, "Tl": 1.81}, "method": "Learned potentials made this structure. NEP89 quenched the two films, and PET-MAD relaxed them, and then, with every mass set to 25 u, melted the middle of the stack at 5000 K, held it at 3200 K for 4.5 ps, cooled it to 1400 K in 9 ps and then to 100 K, and relaxed it. r²SCAN at 500 eV (PAW, Γ point, dipole correction) then relaxed it for up to 12 steps, towards 0.12 eV/Å. Atoms tagged 0 stayed where the potentials put them, and those tagged 2 moved as one body. The undoped stacks' and crystalline oxides' values were calculated beforehand in the DFT code, with the same PAW files. A threshold shift is the vacuum step of a blank, which is the same stack with a layer of HfO₂, less this stack's.", "check_against_measurements": "This method missed its check: for six elements, differences between mean shifts were 0.32 V off, where 0.25 was allowed and predicting no change gives 0.44. That supports a large change's direction, and not its size. The other quantities are unchecked. No measured shift was compared for Ga. No measured shift was compared for Tl.", "limits": "There is no silicon channel, gate metal or fixed charge, and the layer was put at the interface by hand. The potentials have no explicit long-range electrostatics. PET-MAD's energies favour large dipoles more than r²SCAN's do, so it probably exaggerates differences between layers. The slab's free faces can set its gap. The melt's height is fixed by an assumed volume for each oxide, which the added thickness mostly repeats.", "note": "This is one small glass. Its step scatters from glass to glass by 0.6 to 1.2 V, depending on the layer, so only the mean of many is a prediction. A state's shares are as the DFT code divides it among the atoms, and another division would give other shares.", "zero_of_the_shifts": "The blank only adds HfO₂ to HfO₂, which should shift nothing, yet its vacuum step lies 0.26 ± 0.05 V from that of the stack with no layer, for an unknown cause. So the zero of these shifts is unsure by about that much, and those from the blank were mostly more negative than the measured ones.", "threshold_shift_of_all_cells_V": {"mean": -0.435, "standard_error": 0.077, "cells": 125, "mean_from_the_stack_with_no_layer": -0.174}, "r2SCAN": {"vacuum_step_hafnia_less_silica_eV": -1.371, "slab_gap_eV": 4.035, "highest_filled_state_shares": {"Si": 0.0, "O": 0.93, "Hf": 0.03, "Ga": 0.02, "Tl": 0.02}, "lowest_empty_state_shares": {"Si": 0.0, "O": 0.45, "Hf": 0.19, "Ga": 0.24, "Tl": 0.11}, "threshold_shift_V": -0.562, "largest_force_left_eV_per_angstrom": 0.102, "dopants": {"Ga": {"effective_coordination_number": 3.88, "oxygen_bond_angstrom": 1.852, "share_of_its_oxygens_on_Si": 0.35, "share_of_its_oxygens_on_Hf": 0.65}, "Tl": {"effective_coordination_number": 1.79, "oxygen_bond_angstrom": 2.474, "share_of_its_oxygens_on_Si": 0.25, "share_of_its_oxygens_on_Hf": 0.75}}, "Si_O_Si_bridges": 44, "oxygens_on_one_Si": 8, "O_O_bonds": 0}, "structure_from_the_learned_potentials": {"cell_angstrom": [10.5, 10.5, 29.0], "elements": "Si O O O O Si Si O O O Si O Si O O Si Si O Si Si O O O O O O O Si O O Si O O O O O O O Si O Si Si O O Si O Si O O O O Si O O O O Si O O O Si O O Si O O Si O O Si Si Si O Hf Hf O O O O O O O O Hf O Hf O O O O O Hf O Hf O Hf O O O O O Hf Hf O O Hf Hf O O O O O Hf Hf O O O O Hf Hf O O O O Hf Hf O O O O Hf Hf O O Hf Hf O Hf Hf O O O Hf O O O Ga O O Ga Tl O O Ga Ga Tl O O Ga O O Ga", "tags": "000001011011011100101010101100101100001101100101011011011110000110100100221222121111112221212121122121112212111222111122122112111222222112212211111111111111111111", "positions_angstrom": [[2.89, 8.423, 5.889], [7.888, 6.806, 6.238], [8.286, 2.009, 7.216], [9.665, 8.575, 5.741], [4.387, 8.602, 5.314], [7.62, 4.962, 12.5], [6.776, 9.222, 8.771], [4.222, 3.473, 9.902], [0.34, 5.003, 12.887], [8.072, 8.752, 7.907], [0.373, 0.955, 12.876], [10.494, 5.998, 10.485], [1.938, 3.24, 6.956], [7.286, 0.046, 9.561], [0.395, 8.758, 18.055], [9.326, 5.019, 9.904], [1.843, 8.073, 8.43], [3.144, 2.26, 6.477], [8.638, 0.3, 13.439], [1.388, 6.0, 6.431], [6.206, 2.127, 10.651], [4.971, 0.527, 5.724], [1.741, 1.446, 13.406], [1.742, 9.541, 5.532], [8.058, 5.021, 10.923], [8.966, 5.626, 8.426], [6.71, 8.36, 12.469], [10.015, 5.839, 14.05], [0.643, 9.047, 7.889], [0.4, 2.81, 6.652], [0.233, 2.058, 10.09], [2.182, 4.626, 6.194], [4.198, 7.907, 11.539], [6.164, 5.577, 12.845], [7.006, 9.18, 5.479], [5.868, 2.868, 6.168], [1.496, 6.551, 7.963], [10.315, 5.756, 6.134], [2.609, 8.169, 11.521], [6.222, 8.177, 9.867], [8.16, 8.385, 6.313], [6.701, 0.63, 10.955], [7.741, 0.613, 12.152], [10.125, 0.452, 6.262], [8.85, 5.644, 6.802], [1.854, 2.094, 10.45], [0.329, 9.528, 6.352], [2.11, 8.322, 9.984], [4.987, 1.571, 8.228], [9.985, 3.515, 9.95], [1.921, 6.843, 12.144], [9.874, 1.693, 7.233], [10.288, 1.222, 11.37], [5.385, 10.232, 11.306], [2.157, 7.042, 5.454], [7.766, 10.331, 14.649], [5.63, 8.596, 11.333], [2.216, 4.607, 10.991], [2.123, 9.279, 12.572], [5.635, 9.435, 7.644], [4.702, 1.822, 6.635], [6.578, 3.609, 8.53], [3.113, 8.473, 7.506], [1.098, 5.586, 11.594], [7.893, 3.576, 13.222], [1.97, 3.516, 8.541], [2.626, 3.436, 9.989], [10.328, 1.296, 8.718], [8.047, 4.34, 6.338], [5.502, 2.689, 9.317], [7.188, 3.207, 7.06], [5.518, 9.542, 6.031], [3.429, 2.092, 21.858], [10.429, 0.621, 23.251], [1.684, 7.179, 18.486], [6.925, 2.091, 21.863], [5.174, 4.579, 23.628], [5.18, 7.02, 23.679], [5.098, 8.782, 20.068], [5.181, 9.828, 23.624], [4.97, 10.211, 15.809], [6.74, 3.097, 18.184], [8.684, 8.666, 19.817], [3.353, 10.026, 19.547], [1.59, 0.733, 19.889], [10.352, 4.747, 19.553], [10.426, 4.619, 21.671], [10.423, 7.343, 21.866], [10.434, 9.87, 21.667], [10.449, 6.195, 18.014], [1.682, 9.826, 23.622], [6.994, 4.761, 19.462], [3.426, 4.62, 21.673], [3.385, 4.716, 19.492], [10.427, 2.094, 21.865], [8.649, 7.225, 18.188], [1.816, 8.639, 20.035], [3.427, 7.34, 21.868], [8.675, 4.579, 23.627], [1.656, 5.901, 19.974], [6.931, 7.339, 21.86], [1.606, 2.077, 18.395], [3.222, 9.568, 16.245], [5.156, 5.927, 19.469], [1.681, 1.767, 23.675], [3.43, 0.621, 23.25], [6.832, 9.457, 16.133], [8.673, 7.023, 23.686], [6.631, 8.438, 18.072], [7.308, 0.394, 17.67], [8.663, 3.443, 19.907], [3.433, 9.865, 21.668], [6.927, 5.873, 23.255], [8.675, 3.209, 22.153], [5.114, 3.537, 20.084], [7.319, 5.862, 17.805], [2.912, 7.947, 15.123], [0.184, 7.215, 14.481], [6.926, 0.623, 23.254], [8.677, 8.459, 22.151], [5.12, 0.675, 19.346], [1.675, 4.575, 23.627], [8.681, 9.832, 23.619], [10.371, 0.739, 17.749], [8.602, 2.099, 18.05], [1.676, 8.456, 22.151], [2.78, 0.449, 17.71], [6.34, 7.666, 15.354], [3.564, 8.474, 17.993], [5.175, 1.772, 23.681], [5.176, 3.211, 22.153], [5.18, 8.457, 22.152], [1.671, 7.018, 23.681], [6.928, 9.869, 21.67], [10.422, 5.871, 23.256], [6.968, 10.034, 19.467], [1.696, 3.41, 19.985], [1.678, 3.209, 22.151], [3.424, 5.871, 23.258], [9.782, 4.756, 15.198], [8.675, 1.772, 23.68], [6.928, 4.617, 21.672], [10.369, 10.062, 19.587], [8.682, 0.706, 19.76], [10.055, 9.98, 13.152], [3.05, 5.868, 17.821], [8.924, 3.226, 14.693], [8.529, 6.175, 13.323], [3.458, 3.051, 18.118], [6.731, 7.089, 13.736], [3.996, 1.774, 13.156], [10.473, 3.264, 18.096], [8.704, 5.963, 19.879], [5.134, 7.528, 18.667], [5.132, 2.349, 18.63], [3.724, 5.672, 15.273], [8.483, 2.373, 16.166], [9.589, 1.658, 13.785], [1.397, 8.502, 14.098], [1.218, 9.856, 15.451], [8.791, 8.679, 16.59], [10.29, 9.723, 16.568]]}, "structure_after_r2SCAN": {"cell_angstrom": [10.5, 10.5, 29.0], "elements": "Si O O O O Si Si O O O Si O Si O O Si Si O Si Si O O O O O O O Si O O Si O O O O O O O Si O Si Si O O Si O Si O O O O Si O O O O Si O O O Si O O Si O O Si O O Si Si Si O Hf Hf O O O O O O O O Hf O Hf O O O O O Hf O Hf O Hf O O O O O Hf Hf O O Hf Hf O O O O O Hf Hf O O O O Hf Hf O O O O Hf Hf O O O O Hf Hf O O Hf Hf O Hf Hf O O O Hf O O O Ga O O Ga Tl O O Ga Ga Tl O O Ga O O Ga", "tags": "000001011011011100101010101100101100001101100101011011011110000110100100221222121111112221212121122121112212111222111122122112111222222112212211111111111111111111", "positions_angstrom": [[2.89, 8.423, 5.889], [7.888, 6.806, 6.238], [8.286, 2.009, 7.216], [9.665, 8.575, 5.741], [4.387, 8.602, 5.314], [7.43, 4.816, 12.392], [6.776, 9.222, 8.771], [4.179, 3.449, 9.911], [0.222, 4.902, 12.895], [8.072, 8.752, 7.907], [0.058, 0.927, 12.924], [10.389, 5.985, 10.541], [1.938, 3.24, 6.956], [7.279, 0.008, 9.625], [0.06, 8.437, 18.057], [9.271, 4.994, 9.893], [1.843, 8.073, 8.43], [3.144, 2.26, 6.477], [8.38, 0.103, 13.526], [1.388, 6.0, 6.431], [6.164, 2.104, 10.65], [4.971, 0.527, 5.724], [1.422, 1.373, 13.502], [1.742, 9.541, 5.532], [7.967, 4.885, 10.853], [8.966, 5.626, 8.426], [6.568, 8.321, 12.44], [9.783, 5.681, 14.009], [0.643, 9.047, 7.889], [0.4, 2.81, 6.652], [0.162, 2.055, 10.109], [2.182, 4.626, 6.194], [4.1, 7.852, 11.525], [5.975, 5.479, 12.618], [7.006, 9.18, 5.479], [5.868, 2.868, 6.168], [1.496, 6.551, 7.963], [10.315, 5.756, 6.134], [2.51, 8.115, 11.543], [6.179, 8.138, 9.822], [8.16, 8.385, 6.313], [6.58, 0.59, 10.968], [7.448, 0.521, 12.296], [10.125, 0.452, 6.262], [8.85, 5.644, 6.802], [1.78, 2.073, 10.476], [0.329, 9.528, 6.352], [2.045, 8.296, 9.999], [4.987, 1.571, 8.228], [9.972, 3.52, 9.892], [1.802, 6.798, 12.18], [9.874, 1.693, 7.233], [10.083, 1.335, 11.412], [5.241, 10.174, 11.177], [2.157, 7.042, 5.454], [7.613, 9.992, 14.754], [5.524, 8.546, 11.26], [2.132, 4.582, 10.998], [2.007, 9.209, 12.615], [5.635, 9.435, 7.644], [4.702, 1.822, 6.635], [6.578, 3.609, 8.53], [3.113, 8.473, 7.506], [0.995, 5.525, 11.626], [7.64, 3.453, 13.181], [1.97, 3.516, 8.541], [2.577, 3.408, 10.007], [10.328, 1.296, 8.718], [8.047, 4.34, 6.338], [5.48, 2.698, 9.318], [7.188, 3.207, 7.06], [5.518, 9.542, 6.031], [2.917, 1.646, 21.89], [9.916, 0.176, 23.284], [1.194, 6.766, 18.523], [6.412, 1.646, 21.895], [4.662, 4.133, 23.66], [4.668, 6.574, 23.711], [4.612, 8.349, 20.099], [4.668, 9.383, 23.656], [4.598, 9.857, 15.862], [6.218, 2.66, 18.23], [8.184, 8.24, 19.815], [2.85, 9.597, 19.589], [1.068, 0.299, 19.911], [9.844, 4.343, 19.588], [9.914, 4.174, 21.703], [9.911, 6.897, 21.898], [9.922, 9.425, 21.699], [9.932, 5.833, 18.077], [1.169, 9.38, 23.654], [6.458, 4.322, 19.505], [2.914, 4.174, 21.705], [2.888, 4.308, 19.536], [9.915, 1.648, 21.897], [8.096, 6.786, 18.222], [1.348, 8.18, 20.083], [2.915, 6.895, 21.901], [8.163, 4.133, 23.659], [1.143, 5.461, 19.995], [6.419, 6.893, 21.892], [1.103, 1.67, 18.429], [2.83, 9.246, 16.306], [4.664, 5.526, 19.579], [1.169, 1.322, 23.707], [2.918, 0.176, 23.282], [6.47, 9.114, 16.137], [8.161, 6.578, 23.718], [6.119, 8.049, 18.05], [6.87, 0.008, 17.677], [8.153, 3.016, 19.917], [2.921, 9.42, 21.7], [6.415, 5.427, 23.287], [8.163, 2.763, 22.186], [4.604, 3.099, 20.118], [6.727, 5.454, 17.844], [2.628, 7.699, 15.077], [-0.127, 7.098, 14.435], [6.414, 0.178, 23.286], [8.164, 8.013, 22.183], [4.639, 0.247, 19.378], [1.162, 4.13, 23.659], [8.169, 9.386, 23.651], [9.852, 0.354, 17.747], [8.111, 1.734, 18.041], [1.164, 8.011, 22.183], [2.341, 0.092, 17.778], [6.012, 7.355, 15.225], [3.108, 8.103, 18.009], [4.663, 1.326, 23.713], [4.664, 2.765, 22.185], [4.668, 8.011, 22.184], [1.159, 6.572, 23.713], [6.415, 9.423, 21.702], [9.91, 5.426, 23.289], [6.479, 9.632, 19.487], [1.192, 2.974, 20.025], [1.166, 2.764, 22.183], [2.912, 5.425, 23.29], [9.499, 4.597, 15.146], [8.163, 1.326, 23.712], [6.416, 4.171, 21.704], [9.854, 9.656, 19.604], [8.182, 0.291, 19.797], [9.811, 9.902, 13.06], [2.64, 5.528, 17.905], [8.546, 3.092, 14.735], [8.324, 6.017, 13.239], [2.95, 2.662, 18.16], [6.541, 6.943, 13.585], [3.684, 1.185, 13.201], [9.987, 2.887, 18.132], [8.161, 5.531, 19.899], [4.639, 7.097, 18.693], [4.605, 1.919, 18.654], [3.789, 5.555, 15.287], [7.994, 2.264, 16.195], [9.273, 1.495, 13.909], [1.163, 8.315, 14.05], [0.844, 9.564, 15.48], [8.378, 8.258, 16.683], [9.886, 9.314, 16.567]]}, "run_times": ["melt and quench of 2 cells with the learned potential PET-MAD, 64 runs (162 atoms): 3,101 to 7,456 s each on 4 vCPUs (AMD EPYC, Intel Xeon).", "r²SCAN relaxation, 126 runs (162 atoms): 112 to 1,014 s each on 16 vCPUs (AMD EPYC, Intel Xeon).", "HSE06 single point, 4 runs (162 atoms): 435 to 557 s each on 16 vCPUs (AMD EPYC)."]}